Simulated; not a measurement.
{"formula": "Fe4O5", "space_group": "Cmc2_1", "property": "the elastic constants, and the bulk, shear and Young's moduli", "method": {"name": "small strains, starting from the crystal as relaxed in optB88-vdW", "program": "VASP 6.6.1", "run_in": "optB88-vdW", "as_run": ["VASP strained the relaxed crystal, in optB88-vdW."], "in_general": "The cell is strained slightly along each independent direction, its atoms are relaxed, and the elastic constants are read from the stresses, in the ground state's own method and magnetic order. The moduli are Hill's means for a dense polycrystal at 0 K. They say how a perfect crystal gives at first, and nothing of when it yields or breaks. Our DFT code, VASP or ABINIT gives the forces and stresses, and our own scripts fit the constants to them. Outside our DFT code they also relax the atoms, and they correct VASP's stress for its cutoff.", "caveats": ["The ground state's runs didn't search the filling of the open d or f shell, so a state of lower energy, perhaps with a gap, may have been missed."]}, "notes": ["VASP strained the relaxed crystal, in optB88-vdW."], "values": {"bulk_modulus_in_GPa": null, "shear_modulus_in_GPa": null, "Young's_modulus_in_GPa": null}, "structure": {"cell": {"a": 2.814, "b": 9.918, "c": 12.629}, "sites": [["Fe", "4a", 0, 0.0034, 0], ["Fe", "4a", 0, 0.2362, 0.1298], ["Fe", "4a", 0, 0.2505, 0.871], ["Fe", "4a", 0, 0.4913, 0.251], ["O", "4a", 0, 0.1271, 0.3011], ["O", "4a", 0, 0.1537, 0.7149], ["O", "4a", 0, 0.3459, 0.0022], ["O", "4a", 0, 0.3999, 0.3999], ["O", "4a", 0, 0.4183, 0.6133]], "relaxed_in": "optB88-vdW", "starting_structure": "a measured one from the Crystallography Open Database"}, "notes_on_the_results": {"notes": ["Stiffness: no result. A strained cell's calculation didn't finish."]}, "run_times": {"this_calculation": ["The learned potential PET-OMat, finite-difference Hessian to precondition DFT's relaxation (18 atoms): 12 s on 4 vCPUs (AMD EPYC).", "VASP, optB88-vdW relaxation in a fixed cell for the elastic constants, unfinished (18 atoms, 2,000 k-points, spin-polarised): 10 h on 32 vCPUs (AMD EPYC).", "Together these used 320 vCPU-hours."]}}